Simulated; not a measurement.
{"formula": "LiSiON", "space_group": "Pca2_1", "property": "spin–orbit splittings at the band edges", "method": {"name": "r²SCAN with spin–orbit coupling", "program": "dft", "known_error": "In our tests on 11 semiconductors with no atom heavier than tellurium, r²SCAN's split-off energies were typically 5% under the measured ones (in Carrier and Wei, arXiv:cond-mat/0403409), while its gaps are usually too narrow, and its spin splittings have had only one test against measurement (Sakano et al., arXiv:1205.3005)."}, "notes": ["The bands, and so the gap, were made self-consistent with spin–orbit coupling, with no atom moved.", "Coordinates of k are in the reciprocal axes of the conventional cell.", "The remaining notes are on the crystal's structure and ground state.", "The gap in r²SCAN is typically 20 to 30% too narrow, by our tests."], "values": {"r²SCAN_gap_without_the_coupling_eV": 6.16, "r²SCAN_gap_with_the_coupling_eV": 6.16, "valence_top_at": "near k = (0, 0.5, 0.48)", "conduction_bottom_at": "Γ", "valence_spin_splitting_meV": 0, "conduction_spin_splitting_meV": 0, "conduction_spin_splitting_coefficient_α_eV_Å": "under 0.05"}, "structure": {"cell": {"a": 5.186, "b": 6.348, "c": 4.747}, "sites": [["Li", "4a", 0.0979, 0.1132, 0], ["Si", "4a", 0.0809, 0.6207, 0.0132], ["O", "4a", 0.0397, 0.1555, 0.5942], ["N", "4a", 0.1088, 0.5855, 0.6493]], "relaxed_in": "r²SCAN", "starting_structure": "a calculated one from the Materials Project"}, "ground_state": {"method": "r²SCAN", "program": "dft", "energy_above_hull_meV_per_atom": 0, "magnetic_order": "none"}, "notes_on_the_results": {"notes": ["Without the coupling, neither edge is a threefold level that lies clear of the other bands, so no split-off energy is given.", "Spins at the valence edge: the band's two branches lie within 1 meV of each other. The edge lies 0.028 Å⁻¹ from the zone-boundary point k = (0, 0.5, 0.5), where time reversal makes them meet, and 2.7 meV higher than the band there. That is more than the splitting, so the edge has been moved by something else, and no linear coefficient describes it.", "Spins at the conduction edge: the band's two branches lie within 1 meV of each other. Near Γ they have no splitting that is linear in k, or one with a coefficient under 0.05 eV Å."]}, "run_times": {"this_property": ["r²SCAN+SOC single point with band energies (16 atoms, 72 k-points, with a search for the band edges over many further k-points): 20 s on 16 vCPUs (AMD EPYC)."]}}